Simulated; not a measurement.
{"formula": "ZrRhCu4", "space_group": "F-43m", "property": "relaxed structure and formation energy", "method": {"name": "r²SCAN", "program": "dft", "known_error": "On alloys and other crystals with few anions or none in our tests, it missed measured formation enthalpies by 0.05 eV per atom and volumes by 1.5% on average. Its competing phases and elements may have used one too. Put on one zero, their energies agreed within 0.13 meV per atom in nine of ten, but about one magnetic run in fifty ended in another state."}, "notes": ["A learned potential took the relaxation's first steps, and DFT finished it. No distortion of lower symmetry was looked for, except any that an order of spins or orbitals brings, so the crystal may be unstable against one.", "The hull is built from a list of measured and predicted phases of these elements, in the same method. Most of those were relaxed by a learned potential and then loosely by DFT, which in a few left the potential's cell as it was.", "In our tests the cohesive energies of 22 transition metals missed by 0.4 eV per atom on average, and a compound carries its elements' errors in proportion.", "The states at the Fermi level are averaged over about 0.1 eV.", "The formation energy is relative to ω-Zr (lower in r²SCAN than its usual form), fcc Rh and fcc Cu.", "Our list of phases has no other structure of this formula, so none was compared."], "structure": {"cell": {"a": 6.825}, "sites": [["Zr", "4a", 0, 0, 0], ["Rh", "4c", 0.25, 0.25, 0.25], ["Cu", "16e", 0.6244, 0.6244, 0.6244]], "relaxed_in": "r²SCAN", "before_relaxation": {"source": "a calculated one from the Alexandria database", "space_group": "F-43m", "cell": {"a": 6.9}, "sites": [["Zr", "4a", 0, 0, 0], ["Rh", "4c", 0.25, 0.25, 0.25], ["Cu", "16e", 0.6245, 0.6245, 0.6245]]}}, "values": {"formation_energy_eV_per_atom": -0.305, "energy_above_hull_meV_per_atom": 0, "cohesive_energy_eV_per_atom": 4.76, "band_gap_eV": 0.0, "states_at_fermi_level_per_eV_per_atom": 0.73, "unenhanced_sommerfeld_coefficient_mJ_per_K2_per_mol_of_atoms": 1.71, "density_g_per_cm3": 9.37, "volume_Å3_per_atom": 13.25, "magnetic_order": "none", "dimensions_of_bonding": 3, "is_polar": false, "nearest_neighbours_Å": {"Cu–Cu": 2.4, "Rh–Cu": 2.83, "Zr–Cu": 2.83}, "neighbours": {"Zr": "12 Cu at 2.83 Å and 4 Rh at 2.96 Å", "Rh": "12 Cu at 2.83 Å and 4 Zr at 2.96 Å", "Cu": "6 Cu (3 at 2.40 and 3 at 2.42 Å), 3 Rh at 2.83 Å and 3 Zr at 2.83 Å [icosahedron]"}, "lowest_mixture_of_other_formulas": [{"formula": "ZrRhCu2", "space_group": "I4/mmm", "share_of_atoms": 0.667, "formation_energy_eV_per_atom": -0.444, "structure_is_from": "Alexandria"}, {"formula": "Cu", "share_of_atoms": 0.333}], "energy_above_that_mixture_meV_per_atom": -8}, "notes_on_the_results": {"notes": ["The relaxed crystal is itself among the listed phases, one from Alexandria.", "No lower state came from starting with parallel or opposed spins."]}, "run_times": {"relaxation_and_ground_state": ["The learned potential PET-MAD, first guess at the structure, which DFT may not use (6 atoms): 15 s on 4 vCPUs (AMD EPYC).", "r²SCAN single point, 9 runs: from 5 s (6 atoms, 8×8×8 k-mesh, light settings) to 24 s (12 atoms, 256 k-points, spin-polarised, light settings) on 4 vCPUs (AMD EPYC), summing to 1.8 min.", "r²SCAN relaxation (6 atoms, 8×8×8 k-mesh, 4 steps): 9 s on 4 vCPUs (AMD EPYC).", "r²SCAN single point with band energies (6 atoms, 8×8×8 k-mesh, bands at 108 k-points): 14 s on 4 vCPUs (AMD EPYC).", "Together these used 9.8 vCPU-minutes."]}}